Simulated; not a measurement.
{"formula": "SnO2", "space_group": "P4_2/mnm", "property": "a dopant's or impurity's charge states, levels and formation energy", "of": {"defect": "Be on Sn's site"}, "series": ["Guests on Sn's site in SnO2 (P4_2/mnm)", "Be on Sn's site in different crystals"], "results": {"r²SCAN": {"method": {"name": "r²SCAN supercell at one k-point, searched from several starting structures in PBEsol, with more supplied afterwards, corrected for its size, and set against HSE06's band edges, with the energies of the states that are stable or nearly so from a larger supercell of 144 atoms", "program": "VASP 6.6.1 for the supercells and the alignment of the band edges, and our DFT code for the host's permittivities, gap in HSE06 and competing phases, with our own scripts for the search, the relaxations and the size correction", "known_error": "As it's run here, against 16 measured levels of s and p elements on a site (12 in Si or Ge), this method was 0.09 eV off on average, or 7% of the gap (34% at worst), where guessing mid-gap is 31% off. That passed our mark. It gave no value for 2 more. The tests of the method as it's run here weren't blind: the calculation, and our rules for which values count, were refined after results on those cases had been seen, though nothing was fitted to them. Localised holes have come out as much as 0.8 eV too deep, which for Zn in Ga₂O₃ was 108% of the measured depth. Formation energies were checked only for 8 interstitial 3d metals in Si, and were 0.43 eV (16%) from measured ones on average, and mostly too low.", "formation_energies": "They are VASP's, all raised by 0.11 eV, which is our DFT code's difference from it on single points at a charge of −2, each with its own elements. That is because VASP's PAW files here are lighter."}, "values": {"host_band_gap_in_HSE06_eV": 2.85, "stable_charges": null, "transition_levels": [{"charges": "+2/+1", "above_valence_band_eV": 0.89, "below_conduction_band_eV": 1.97}, {"charges": "+1/0", "above_valence_band_eV": null, "below_conduction_band_eV": null}, {"charges": "0/-1", "above_valence_band_eV": null, "below_conduction_band_eV": null}, {"charges": "-1/-2", "rests_on": "the carrier's orbital in the distorted cell without it, which avoids self-interaction", "above_valence_band_eV": 1.85, "below_conduction_band_eV": 1.0, "kind": "hole localised at the defect"}], "formation_energy_with_fermi_level_at_valence_band_top_eV": {"+2": 3.3, "+1": 4.18, "0": null, "-1": 6.83, "-2": 8.68}, "formation_energy_with_fermi_level_in_mid_gap_eV": null, "growth_for_these_energies": {"favours_the_defect": "most", "chemical_potentials_from_elements_at_0_K_eV": {"Be": -4.85, "Sn": -3.41}, "in_equilibrium_with": ["O₂ gas at 1000 K and 1 bar", "solid BeO from the Materials Project"]}, "unpaired_electrons": {"+2": 0, "+1": 1, "0": 0, "-1": 1, "-2": 0}}, "bader_charges": {"method": "Bader's partition of r²SCAN's density in our DFT code, on VASP's structures and spins, in units of e. They are usually much smaller than formal charges.", "by_the_cell's_charge": {"+2": {"guest": 1.77, "nearest_neighbours": [{"element": "O", "count": 4, "mean_charge": -1.1, "in_the_perfect_crystal": -1.31}]}, "+1": {"guest": 1.77, "nearest_neighbours": [{"element": "O", "count": 4, "mean_charge": -1.15, "in_the_perfect_crystal": -1.31}]}, "−2": {"guest": 1.79, "nearest_neighbours": [{"element": "O", "count": 3, "mean_charge": -1.42, "in_the_perfect_crystal": -1.31}]}}}, "second_code": {"method": "Our DFT code repeated the stable states in r²SCAN as single points on VASP's structures and spins, with its own PAW files and its own energies of the elements. It then searched each for a lower electronic state, with the spin free and the atoms held. The structures, the band edges, any change in a larger supercell and any hydrogen-like estimate are taken from the first calculation, so those aren't checked. For a localised carrier only the closed shell at its structure was repeated, since its energy is taken from that.", "levels_above_valence_band": {"(+2/+1)": {"VASP_eV": 0.89, "dft_eV": 0.89, "difference_as_percent_of_the_gap": 0.2}, "(−1/−2)": {"VASP_eV": 1.85, "dft_eV": 1.82, "difference_as_percent_of_the_gap": -1.1}}, "search_by_charge": {"+2": "It found no state more than 0.05 eV lower.", "+1": "It found no state more than 0.05 eV lower.", "−2": "It found no state more than 0.05 eV lower."}}, "g0w0": {"method": "Our DFT code ran G₀W₀ from r²SCAN, without spin–orbit coupling, on the host's own cell, with a k-mesh of 5×3×3, and on the defect's closed shells, with the supercell's 72 sites and one k-point. A closed shell's quasiparticle gives the level with the atoms held, and our own code corrects that for the cell's size, taking its charge as a point. VASP's energy of the relaxation that follows is added where an electron leaves, and subtracted where one arrives. A level that takes several electrons at once is the mean of its steps. These levels weren't converged in the cell's size or checked against measurements, and a d or f level can depend strongly on the functional from which G₀W₀ starts.", "host's_gap_eV": 3.28, "levels": {"(+2/+1)": {"r²SCAN's_level_as_percent_of_HSE06's_gap": 31, "G₀W₀'s_level_above_its_valence_band_eV": 1.11, "as_percent_of_its_gap": 34, "steps": [{"from_charge": 2, "to_charge": 1, "G₀W₀'s_level_with_the_atoms_held_eV": 3.37, "r²SCAN's_relaxation_energy_eV": 2.21, "change_in_a_larger_supercell_eV": -0.05}]}}}}, "HSE06": {"method": {"name": "HSE06 supercell at one k-point, with the atoms relaxed from where r²SCAN left them after a search in PBEsol, and from the structures that were supplied afterwards, and corrected for its size, with r²SCAN's changes of energy in a larger supercell of 144 atoms", "program": "Our DFT code, after the semilocal runs in VASP 6.6.1, with our own scripts for the search, the relaxations and the size correction", "known_error": "As it's run here, against 18 measured levels of s and p elements on a site (13 in Si or Ge), this method was 0.08 eV off on average, or 9% of the gap (36% at worst), and mostly too high, where guessing mid-gap is 32% off. That passed our mark. The tests of the method as it's run here weren't blind: the calculation, and our rules for which values count, were refined after results on those cases had been seen, though nothing was fitted to them. It usually binds a localised hole less deeply than the study in r²SCAN does."}, "values": {"host_band_gap_eV": 2.86, "stable_charges": null, "transition_levels": [{"charges": "+2/+1", "above_valence_band_eV": 1.13, "below_conduction_band_eV": 1.74}, {"charges": "+1/-1", "above_valence_band_eV": null, "below_conduction_band_eV": null}, {"charges": "-1/-2", "above_valence_band_eV": 1.6, "below_conduction_band_eV": 1.27}]}}, "DD-RSH-CAM": {"method": {"name": "DD-RSH-CAM supercell at one k-point, with the atoms relaxed from where r²SCAN left them after a search in PBEsol, and from its own state with a further hole, and from the structures that were supplied afterwards, and corrected for its size, with r²SCAN's changes of energy in a larger supercell of 144 atoms", "program": "Our DFT code, after the semilocal runs in VASP 6.6.1, with our own scripts for the search, the relaxations and the size correction", "known_error": "As it's run here, against 16 measured levels of s and p elements on a site (13 in Si or Ge), this method was 0.10 eV off on average, or 10% of the gap (42% at worst), and mostly too high, where guessing mid-gap is 31% off. That passed our mark. It gave no value for 2 more. The tests of the method as it's run here weren't blind: the calculation, and our rules for which values count, were refined after results on those cases had been seen, though nothing was fitted to them. Localised holes have come out over 1 eV too deep, which for Li in MgO is over 150% of the measured depth."}, "values": {"host_band_gap_eV": 4.14, "stable_charges": null, "transition_levels": [{"charges": "+2/+1", "above_valence_band_eV": 1.97, "below_conduction_band_eV": 2.17}, {"charges": "+1/0", "above_valence_band_eV": null, "below_conduction_band_eV": null}, {"charges": "0/-1", "above_valence_band_eV": null, "below_conduction_band_eV": null}, {"charges": "-1/-2", "above_valence_band_eV": 2.95, "below_conduction_band_eV": 1.19}]}}}, "explaining_quantities": {"about": "These are for the first supercell, and the charges that came out stable, except those whose energy is only an estimate. Each functional relaxes from the last one's structure, and stops once it's predicted to gain under 8 meV more (16 in r²SCAN, after its first step), so distances may be a few hundredths of an Å off its own minimum, or still the last one's. One k-point can split bonds that should be equal, by as much as 6% for a soft centre in a narrow gap, and so a splitting of that size doesn't show a real distortion. A guest's move off its site may be false too. Orbitals are Kohn–Sham ones at the supercell's one k-point, which misses the band edges, and count from that functional's own valence-band top with no correction for the cell's charge, so they aren't transition levels. The nearest atoms needn't all be bonded.", "host_band_edges_on_r²SCAN's_structure_with_the_mean_potentials_aligned": {"r²SCAN": {"valence_band_top_eV": 0.0, "conduction_band_bottom_eV": 1.8}, "HSE06": {"valence_band_top_eV": -0.92, "conduction_band_bottom_eV": 1.93}}, "host_static_permittivity_in_r²SCAN_principal_values": [9.6, 12.0, 12.0], "r²SCAN": {"moments_and_shares": "within VASP's atomic spheres", "nearest_atoms_of_the_replaced_atom_Å": {"O": [2.06, 2.06, 2.07, 2.07, 2.07, 2.07]}, "by_charge": {"+2": {"is_settled": false, "nearest_atoms_Å": {"O": [1.59, 1.65, 1.65, 1.84, 2.46, 2.47]}, "guest_off_its_site_Å": 0.89, "largest_move_of_a_host_atom_Å": 1.78, "the_cell's_moment_μB": 0, "highest_filled_orbital": {"eV": -0.13, "percent_on_the_guest": 0}, "lowest_empty_orbital": {"eV": 2.36, "percent_on_the_guest": 0}}, "+1": {"is_settled": false, "nearest_atoms_Å": {"O": [1.62, 1.66, 1.7, 1.72, 2.47, 2.62]}, "guest_off_its_site_Å": 0.73, "largest_move_of_a_host_atom_Å": 1.62, "the_cell's_moment_μB": 1, "moment_on_the_guest_μB": -0.01, "highest_filled_orbital": {"eV": 0.08, "percent_on_the_guest": 1}, "lowest_empty_orbital": {"eV": 1.42, "percent_on_the_guest": 0}}, "-1": {"is_settled": false, "nearest_atoms_Å": {"O": [1.62, 1.65, 1.68, 2.58, 2.7]}, "guest_off_its_site_Å": 0.79, "largest_move_of_a_host_atom_Å": 0.16, "percent_of_the_trapped_carrier_on_the_guest": 0}, "-2": {"is_settled": false, "nearest_atoms_Å": {"O": [1.66, 1.68, 1.68, 2.47, 2.47, 2.5]}, "guest_off_its_site_Å": 0.63, "largest_move_of_a_host_atom_Å": 0.17, "the_cell's_moment_μB": 0, "highest_filled_orbital": {"eV": 0.47, "percent_on_the_guest": 0}, "lowest_empty_orbital": {"eV": 2.92, "percent_on_the_guest": 0}}}}, "HSE06": {"moments_and_shares": "Hirshfeld's and Voronoi's, in our DFT code", "nearest_atoms_of_the_replaced_atom_Å": {"O": [2.06, 2.06, 2.06, 2.06, 2.06, 2.06]}, "by_charge": {"+2": {"is_settled": false, "no_atom_moved_in_this_functional": true, "nearest_atoms_Å": {"O": [1.57, 1.63, 1.64, 1.75, 2.54, 2.55]}, "guest_off_its_site_Å": 0.82, "largest_move_of_a_host_atom_Å": 1.79, "the_cell's_moment_μB": 0, "highest_filled_orbital": {"eV": -0.14, "percent_on_the_guest": 0}, "lowest_empty_orbital": {"eV": 3.67, "percent_on_the_guest": 0}}, "+1": {"is_settled": false, "nearest_atoms_Å": {"O": [1.61, 1.67, 1.71, 1.75, 2.48, 2.7]}, "guest_off_its_site_Å": 0.77, "largest_move_of_a_host_atom_Å": 1.75, "the_cell's_moment_μB": 1, "moment_on_the_guest_μB": 0.01, "highest_filled_orbital": {"eV": 0.31, "percent_on_the_guest": 1}, "lowest_empty_orbital": {"eV": 2.98, "percent_on_the_guest": 1}}, "-1": {"is_settled": false, "nearest_atoms_Å": {"O": [1.61, 1.64, 1.68, 2.68, 2.71]}, "guest_off_its_site_Å": 0.84, "largest_move_of_a_host_atom_Å": 0.17, "the_cell's_moment_μB": 1, "moment_on_the_guest_μB": 0.0, "highest_filled_orbital": {"eV": 0.33, "percent_on_the_guest": 0}, "lowest_empty_orbital": {"eV": 2.29, "percent_on_the_guest": 0}}, "-2": {"is_settled": false, "nearest_atoms_Å": {"O": [1.61, 1.67, 1.67, 2.65, 2.65, 2.72]}, "guest_off_its_site_Å": 0.82, "largest_move_of_a_host_atom_Å": 0.17, "the_cell's_moment_μB": 0, "highest_filled_orbital": {"eV": 0.41, "percent_on_the_guest": 0}, "lowest_empty_orbital": {"eV": 4.02, "percent_on_the_guest": 0}}}}, "DD-RSH-CAM": {"moments_and_shares": "Hirshfeld's and Voronoi's, in our DFT code", "nearest_atoms_of_the_replaced_atom_Å": {"O": [2.06, 2.06, 2.06, 2.06, 2.07, 2.07]}, "by_charge": {"+2": {"is_settled": false, "nearest_atoms_Å": {"O": [1.57, 1.63, 1.64, 1.76, 2.56, 2.57]}, "guest_off_its_site_Å": 0.83, "largest_move_of_a_host_atom_Å": 1.83, "the_cell's_moment_μB": 0, "highest_filled_orbital": {"eV": -0.13, "percent_on_the_guest": 0}, "lowest_empty_orbital": {"eV": 5.01, "percent_on_the_guest": 0}}, "+1": {"is_settled": false, "nearest_atoms_Å": {"O": [1.56, 1.63, 1.64, 2.61, 2.86, 2.87]}, "guest_off_its_site_Å": 1.08, "largest_move_of_a_host_atom_Å": 0.18, "the_cell's_moment_μB": 3, "moment_on_the_guest_μB": 0.0, "highest_filled_orbital": {"eV": -0.19, "percent_on_the_guest": 0}, "lowest_empty_orbital": {"eV": 4.37, "percent_on_the_guest": 0}}, "0": {"is_settled": false, "nearest_atoms_Å": {"O": [1.58, 1.63, 1.65, 2.66, 2.81, 2.83]}, "guest_off_its_site_Å": 1.02, "largest_move_of_a_host_atom_Å": 0.18, "the_cell's_moment_μB": 2, "moment_on_the_guest_μB": 0.0, "highest_filled_orbital": {"eV": 0.34, "percent_on_the_guest": 0}, "lowest_empty_orbital": {"eV": 4.55, "percent_on_the_guest": 0}}, "-1": {"is_settled": false, "nearest_atoms_Å": {"O": [1.59, 1.62, 1.67, 2.73, 2.79, 2.8]}, "guest_off_its_site_Å": 0.97, "largest_move_of_a_host_atom_Å": 0.2, "the_cell's_moment_μB": 1, "moment_on_the_guest_μB": 0.0, "highest_filled_orbital": {"eV": 0.43, "percent_on_the_guest": 0}, "lowest_empty_orbital": {"eV": 4.59, "percent_on_the_guest": 0}}, "-2": {"is_settled": false, "nearest_atoms_Å": {"O": [1.58, 1.65, 1.65, 2.75, 2.8, 2.8]}, "guest_off_its_site_Å": 0.95, "largest_move_of_a_host_atom_Å": 0.19, "the_cell's_moment_μB": 0, "highest_filled_orbital": {"eV": 0.51, "percent_on_the_guest": 0}, "lowest_empty_orbital": {"eV": 5.38, "percent_on_the_guest": 0}}}}}, "structure": {"host": {"relaxed_in": "r²SCAN", "relaxed_by": "our DFT code", "cell": {"a": 4.759, "c": 3.201}, "sites": [["Sn", "2a", 0, 0, 0], ["O", "4f", 0.3059, 0.3059, 0]], "starting_structure": "a measured one from the Crystallography Open Database"}, "defect_in_r²SCAN": {"supercell_vectors_Å": [[9.519, 0.0, 0.0], [0.0, 9.519, 0.0], [0.0, 0.0, 9.603]], "the_16_nearest_atoms_from_the_guest_by_charge_Å": {"+2, not settled": [["O", -0.68, -1.44, 0.0], ["O", -0.05, 0.77, 1.45], ["O", -0.05, 0.77, -1.46], ["O", 1.8, -0.36, 0.0], ["O", 1.77, -1.16, 1.26], ["O", 1.77, -1.16, -1.28], ["O", -2.43, 1.33, 0.0], ["Sn", -1.48, 2.25, 1.59], ["Sn", -1.48, 2.25, -1.6], ["Sn", 0.82, -0.04, -3.14], ["Sn", 0.81, -0.03, 3.14], ["Sn", -1.47, -2.46, 1.58], ["Sn", -1.47, -2.46, -1.58], ["O", -0.61, 3.23, 0.0], ["O", -2.98, -1.04, 1.62], ["O", -2.98, -1.04, -1.62]], "+1, not settled": [["O", -0.74, -1.44, -0.01], ["O", -0.18, 0.8, -1.44], ["O", -0.29, 0.77, 1.49], ["O", 1.69, -0.13, 0.32], ["O", 1.73, -0.94, 1.49], ["O", 1.65, -1.13, -1.7], ["O", -2.64, 1.4, -0.02], ["Sn", -1.62, 2.25, -1.61], ["Sn", 0.72, -0.06, -3.13], ["Sn", -1.66, 2.27, 1.57], ["Sn", 0.65, 0.0, 3.16], ["Sn", -1.62, -2.41, 1.55], ["Sn", -1.6, -2.4, -1.61], ["O", -0.76, 3.25, -0.02], ["O", -0.69, -1.53, 3.17], ["O", -3.12, -0.98, 1.58]], "-1, not settled": [["O", 1.46, 0.69, -0.03], ["O", -0.75, 0.2, 1.45], ["O", -0.73, 0.18, -1.51], ["O", 1.08, -1.7, 1.61], ["O", -1.36, -2.25, -0.05], ["O", 1.12, -1.73, -1.74], ["O", -1.38, 2.55, -0.03], ["Sn", -2.26, 1.57, 1.57], ["Sn", -2.25, 1.56, -1.62], ["Sn", 0.12, -0.8, 3.08], ["Sn", 0.05, -0.74, -3.21], ["Sn", 2.44, 1.56, 1.57], ["O", -3.24, 0.69, -0.03], ["Sn", 2.44, 1.59, -1.6], ["O", 1.02, 3.05, 1.57], ["O", 1.01, 3.06, -1.63]], "-2, not settled": [["O", 1.43, 0.83, 0.0], ["O", -0.77, 0.34, 1.45], ["O", -0.77, 0.34, -1.46], ["O", 1.05, -1.53, 1.62], ["O", 1.05, -1.54, -1.63], ["O", -1.4, -2.06, 0.0], ["O", -1.4, 2.74, 0.0], ["Sn", 0.1, -0.64, 3.11], ["Sn", 0.09, -0.64, -3.12], ["Sn", -2.26, 1.72, 1.58], ["Sn", -2.26, 1.72, -1.59], ["Sn", 2.4, 1.72, 1.58], ["Sn", 2.4, 1.72, -1.58], ["O", -3.27, 0.86, 0.0], ["O", 1.52, 0.86, 3.22], ["O", 1.52, 0.86, -3.22]]}}}, "notes": {"on all the methods": ["Charges from +2 to −2 were calculated, in a supercell of 72 atoms whose images lie 9.5 Å apart. There, at one mean-value k-point, away from Γ, VASP relaxed 77 defect structures with PBEsol, and then, with r²SCAN, the best at each charge that the defect held. A relaxation stops, often at its first step in the second functional, once it is predicted to gain under 4 meV more in the first or 8 meV in the second (16 after its first step), and that gain is counted. One that runs out of steps may have up to 50 meV left. The size correction (after Kumagai and Oba) uses a static permittivity of 9.6 to 12.0 by axis. Of the structures in PBEsol, 44 began from random distortions, at charges of +2, +1, 0, −1 and −2, and one of these came to no usable end. Where PBEsol left other forms near the best there, the lowest few were relaxed in r²SCAN too. Last, six in PBEsol began from the best structure of a nearby charge, which led to a lower state at a charge of +2. That stage, with its finds carried to nearby charges, lowered the first supercell's own state by 0.09 eV at +2. After all that, one more structure was supplied, since other runs of ours suggested a lower state or a further stable charge. At +2 there was one from an earlier pass of this study, which the present one had replaced or dropped. That one was relaxed in r²SCAN in the first supercell and, if it was sound there, in the larger one, which decides. At +2 it gave no clearly lower state that is counted in r²SCAN.", "This Be has no valence electron left to give once the defect's charge is −2, so at +2 the further holes are on the host's atoms.", "Only the nearest neighbours are listed, so longer bonds may be left out.", "Every value leaves out spin–orbit coupling, which in r²SCAN hardly changes the host's gap.", "The host was relaxed with its symmetry kept. On a coarser k-mesh that both codes took, VASP's gap with the supercell's PAW files differs from our DFT code's in HSE06 by −0.016 eV (−0.5%), and in DD-RSH-CAM by −0.038 eV (−0.9%).", "DD-RSH-CAM's share of exact exchange comes from the electronic permittivity in r²SCAN, and wasn't made self-consistent. Fitted to the screening in the random-phase approximation on r²SCAN's bands, its inverse range is 1.46 Å⁻¹.", "The search can still miss a lower structure. In 91 settled defects of a random sample, twelve further random starting structures at each charge that they held lowered the least energy at some Fermi level by over 0.1 eV in 11, in r²SCAN's first supercell. The median of those falls was 0.4 eV (17% of the gap), and the largest 1.9 eV. Counting unstable charges too, 27 of 424 states fell by over 0.1 eV. This record's values include no such further random structures.", "At a charge of +2, the search's last stage replaced its earlier state, for a gain of under 0.5 eV. That earlier state could still be the lower in a larger supercell or a hybrid.", "To scale any error here, 0.1 eV is 3.5% of this crystal's gap in HSE06. The tests and other runs of ours that the methods' notes cite mostly used earlier builds of the programs."], "on r²SCAN": ["Aligned by the mean electrostatic potential, HSE06's valence-band top lies 0.92 eV below r²SCAN's, and its conduction-band bottom 0.13 eV above r²SCAN's, whose gap is 1.80 eV with the supercell's settings. Unless it is said below, a deep level stays put while those edges move, so its depth changes by that edge's shift.", "With r²SCAN, VASP also relaxed the states that are stable or nearly so in a larger supercell, of 144 atoms whose images lie 13.5 Å apart, and corrected them likewise. That changed their energies by +0.06 eV at +2, +0.01 eV at +1, −0.01 eV at 0, −0.07 eV at −1, −0.06 eV at −1 with the hole trapped and −0.01 eV at −2. The results include those changes, while the structures and the relaxation that follows a capture are the first cell's. Any other charge takes the change of the nearest one that was repeated without a trapped carrier. Counting from the valence-band top, the first cell alone gave (+2/+1) at 0.94 eV; (+1/−1) unsettled at 1.35 eV; (−1/−2) at 1.80 eV.", "The charges' crossing (+1/−2) lies 1.50 eV above the valence-band top. At the level (−1/−2) the hole is localised on a single O (one with 2 Sn neighbours). Its energy is taken from the orbital that it empties, in the distorted cell with that orbital filled, since r²SCAN would spread it out, and moves with the valence-band top from r²SCAN to HSE06.", "At a charge of −2, it has 3 O at 1.66 to 1.68 Å, where Sn had 6 O at 2.06 Å (of which 3 O are now 2.47 to 2.50 Å away), and lies 0.6 Å off the site. At a charge of +1, with one unpaired electron and 80% of the atoms' spin on two O, it has 4 O at 1.62 to 1.72 Å, where Sn had 6 O at 2.06 Å (of which 2 O are now 2.47 to 2.62 Å away), and lies 0.7 Å off the site, and one O atom has moved 1.6 Å towards the defect's site, and two O have formed a bond of 1.43 Å. At a charge of +2, it has 4 O at 1.59 to 1.84 Å, where Sn had 6 O at 2.06 Å (of which 2 O are now 2.47 Å away), and lies 0.9 Å off the site, and one O atom has moved 1.8 Å towards the defect's site, and two O have formed a bond of 1.49 Å. At a charge of −1 the defect has the localised hole. 83% of its orbital is on one O. The O's 2 bonds to Sn, of 1.98 Å, lengthen by 0.09 Å.", "At a charge of 0 it or the atoms near it can rearrange, but the best such structure that was found misses being stable by 0.30 eV where it comes nearest: it has 4 O at 1.67 to 1.94 Å, where Sn had 6 O at 2.06 Å (of which 2 O are now 2.48 to 2.56 Å away), and lies 0.6 Å off the site, and one O atom has moved 1.2 Å off its site, and two O have formed a bond of 1.49 Å.", "The following capture's numbers are only for information, and aren't settled, since the energy of one of its two charges isn't. At a charge of 0 the defect can capture a hole from the valence-band top, which frees 1.62 eV. The atoms then move, by 5.0 amu^½ Å in mass-weighted distance, and give 0.97 eV to phonons, so the emission peaks at 0.65 eV. Of that relaxation, 0.26 eV is the correction for the cell's size, mostly for the ions' polarisation beyond it. The motion and its forces are only those within the cell. By the forces that set off that motion, the phonons' mean energy is 29 meV, and so the Huang–Rhys factor is 33. That makes the band 0.40 eV wide at half its height in the cold, and 0.55 eV at 300 K. The two states' parabolas cross 0.11 eV up, which is the classical barrier to capture without light. Any error in HSE06's gap passes into these energies. This capture is at the level (+1/0), 1.62 eV above the valence-band top and 1.23 eV below the conduction-band bottom. That isn't among the levels above, since the state at a charge of 0 misses being stable by 0.30 eV where it comes nearest. In that state, it has 4 O at 1.67 to 1.94 Å, where Sn had 6 O at 2.06 Å (of which 2 O are now 2.48 to 2.56 Å away), and lies 0.6 Å off the site, and one O atom has moved 1.2 Å off its site, and two O have formed a bond of 1.49 Å.", "The closed shell at a charge of 0 came out unstable beside a stable open one, from whose structure it may not have been started. So a lower form or spin of it may have been missed, and its energy and levels aren't settled. That charge may be the lowest in mid-gap, so the energy there isn't settled. By this method a hole also traps itself in the perfect crystal, by 0.19 eV, so no more than the rest of its depth binds it to the defect.", "These numbers aren't settled, and are only for information. The charges that came out stable are +2, +1, −1 and −2. With the Fermi level at the valence-band top, the formation energy came out at 5.81 eV at a charge of 0. Counted from the valence-band top, the runs put the level (+1/−1) at 1.32 eV. In mid-gap the formation energy came out at 5.40 eV.", "O₂ is taken as no richer than at 1000 K and 1 bar, and all else is at 0 K.", "The level (+2/+1) lies inside r²SCAN's own valence band, and would leave the gap if it moved with that edge to HSE06's. HSE06 often makes so wide a gap too narrow, by a few tenths of an eV or, in the widest, by over 2 eV, so levels may lie further from one edge or both than is given, and one just inside the true gap may be missed. The edges' error also passes into the formation energies of charged states, and of those with a shallow or localised carrier.", "At a charge of +2, some of the holes are in a bond between the host's own O atoms. In r²SCAN the lowest such bond that we found in the perfect crystal, calculated likewise, has its own level (+2/0) 0.38 eV below the valence-band top. The perfect crystal wasn't tried with several such bonds, which may attract each other, so a level at which a second one forms may still be the host's.", "The chemical potentials rest on energies at 0 K in r²SCAN, by our DFT code, of the elements, the host and any competing phases, each relaxed within its symmetry and searched for lower magnetic states in small cells. Those phases were picked from lists of known and predicted crystals by earlier calculations and learned potentials' estimates, so one may have been missed. Unmeasured cells that seem to be only the host with a little of the guest weren't counted.", "Between the charges +2 and +1 this Be's Bader charge changes by only 0.01 e, so the carriers that make that difference probably lie mostly on the host's atoms.", "Between the charges +1 and −2 this Be's Bader charge changes by only 0.02 e, so the carriers that make that difference probably lie mostly on the host's atoms."], "on HSE06": ["Our DFT code then relaxed the perfect cell and seven of the defect's structures in HSE06, on the same lattice. The perfect cell's atoms hardly moved. The valence-band top and the gap of 2.86 eV are HSE06's by our DFT code for the crystal's own cell, whose atoms were relaxed likewise, but on a k-mesh and with its symmetry kept. That widened the gap by 0.01 eV.", "The study in r²SCAN has these doubts. The closed shell at a charge of 0 came out unstable beside a stable open one, from whose structure it may not have been started. So a lower form or spin of it may have been missed, and its energy and levels aren't settled. That charge may be the lowest in mid-gap, so the energy there isn't settled. By this method a hole also traps itself in the perfect crystal, by 0.19 eV, so no more than the rest of its depth binds it to the defect. The hybrid started only from what was supplied, and from that study's structures, so a level beside a charge of 0 isn't settled here either.", "At each structure's end our DFT code searched for a lower electronic state, with the net spin free. The atoms were held in that search, so it can miss a state that is lower only once they have moved. For the states that count it found none more than 0.03 eV lower.", "Last, this hybrid relaxed the defect straight from each supplied structure. At +2 that gave the state that counts, whose gain on relaxing is from there.", "With r²SCAN, VASP also relaxed the states that are stable or nearly so in a larger supercell, of 144 atoms whose images lie 13.5 Å apart, and corrected them likewise. That changed their energies by +0.06 eV at +2, +0.01 eV at +1, −0.01 eV at 0, −0.06 eV at −1 and −0.01 eV at −2. HSE06 wasn't run in that cell, and its energies at those charges are given the same changes. Any other charge takes the change of the nearest one that was repeated without a trapped carrier. Where its own hole is spread and not trapped, that state takes the change of the one without it. But the hybrid's state takes +0.05 eV at +2 instead, which is r²SCAN's change for another of its structures or spins.", "As the Fermi level rises through the gap, the defect's charge seems to go from +2 to +1, then −1, then −2. (+2/+1) lies 1.13 eV above the valence-band top and 1.74 eV below the conduction-band bottom. (+1/−1) isn't settled, and came out 1.46 eV above the valence-band top and 1.40 eV below the conduction-band bottom. It takes more than one electron at once (negative U), and there the charge 0 lies 0.17 eV higher. (−1/−2) lies 1.60 eV above the valence-band top and 1.27 eV below the conduction-band bottom.", "Counting from the valence-band top, the study from r²SCAN's energies, in HSE06's gap of 2.85 eV on r²SCAN's structure, has (+2/+1) at 0.89 eV; (+1/−1) unsettled at 1.32 eV; (−1/−2) at 1.85 eV. That study's energy at a charge of −1 isn't plain r²SCAN's, whose self-interaction tends to spread a carrier. The trapped hole's energy is taken from its orbital, as calculated in the same structure without that carrier. Not all of that study's levels are settled.", "At a charge of −2, it has 3 O at 1.61 to 1.67 Å, where Sn had 6 O at 2.06 Å (of which 3 O are now 2.65 to 2.72 Å away), and lies 0.8 Å off the site. At a charge of +1, with one unpaired electron and 56% of the atoms' spin on one O, it has 4 O at 1.61 to 1.75 Å, where Sn had 6 O at 2.06 Å (of which 2 O are now 2.48 to 2.70 Å away), and lies 0.8 Å off the site, and one O atom has moved 1.8 Å towards the defect's site, and two O have formed a bond of 1.33 Å. At a charge of +2, it has 4 O at 1.57 to 1.75 Å, where Sn had 6 O at 2.06 Å (of which 2 O are now 2.54 Å away), and lies 0.8 Å off the site, and one O atom has moved 1.8 Å towards the defect's site, and two O have formed a bond of 1.43 Å.", "The defect's own relaxation in HSE06 gained 0.00 eV at +2, 0.13 eV at +1, 0.05 eV at 0, 0.06 eV at −1 and 0.08 eV at −2. With self-interaction taken out, the study in r²SCAN traps a hole 1.85 eV from the valence-band top, at a charge of −1. Methods can differ by half an eV or more on such a carrier, even on one structure.", "The following capture's numbers are only for information, and aren't settled, since one of its two states isn't counted as stable. At a charge of 0 the defect can capture an electron from the conduction-band bottom, which frees 1.57 eV. Its luminescence isn't settled, since with the atoms held the charge of −1 didn't stay on the defect, so these numbers are only for information. Of that relaxation, 0.15 eV is the correction for the cell's size, mostly for the ions' polarisation beyond it. The motion and its forces are only those within the cell. By the forces that set off that motion, the phonons' mean energy is 9 meV, and so the Huang–Rhys factor is 309. The two states' parabolas cross 0.11 eV up, which is the classical barrier to capture without light. Any error in HSE06's gap passes into these energies. This capture is at the level (0/−1), 1.29 eV above the valence-band top and 1.57 eV below the conduction-band bottom. That isn't among the levels above, since the state at a charge of 0 misses being stable by 0.17 eV where it comes nearest.", "HSE06 often makes so wide a gap too narrow, by a few tenths of an eV or, in the widest, by over 2 eV, so levels may lie further from one edge or both than is given, and one just inside the true gap may be missed.", "The search can miss holes that are trapped on separate anions, and the hybrid was given a further start for them only where its notes say so, on one choice of atoms. So a state with several holes may lie lower than any here, by some tenths of an eV or more, which would move or add levels on the valence band's side.", "At a charge of +2, some of the holes are in a bond between the host's own O atoms. In HSE06 the lowest such bond that we found in the perfect crystal, calculated likewise, has its own level (+2/0) 0.28 eV below the valence-band top. The perfect crystal wasn't tried with several such bonds, which may attract each other, so a level at which a second one forms may still be the host's."], "on DD-RSH-CAM": ["Our DFT code then relaxed the perfect cell and nine of the defect's structures in DD-RSH-CAM, on the same lattice. The perfect cell's atoms moved by up to 0.01 Å, which gained 0.02 eV, and the defect's structures were given the same moves beforehand. The valence-band top and the gap of 4.14 eV are DD-RSH-CAM's by our DFT code for the crystal's own cell, whose atoms were relaxed likewise, but on a k-mesh and with its symmetry kept. That widened the gap by 0.02 eV. DD-RSH-CAM's share of exact exchange falls from 100% at short range to 24% at long range, which is the inverse of the crystal's electronic permittivity, and is half way between at 0.3 Å.", "The study in r²SCAN has these doubts. The closed shell at a charge of 0 came out unstable beside a stable open one, from whose structure it may not have been started. So a lower form or spin of it may have been missed, and its energy and levels aren't settled. That charge may be the lowest in mid-gap, so the energy there isn't settled. By this method a hole also traps itself in the perfect crystal, by 0.19 eV, so no more than the rest of its depth binds it to the defect. But for a further hole, the hybrid started only from what was supplied, and from that study's structures, so a level beside a charge of 0 isn't settled here either.", "At each structure's end our DFT code searched for a lower electronic state, with the net spin free. The atoms were held in that search, so it can miss a state that is lower only once they have moved. For the states that count it found none more than 0.03 eV lower.", "At a charge of 0 the defect was also relaxed from this hybrid's state at a charge of −1, with a further hole put on another O nearby, which gave the state that counts, whose gain on relaxing is from there. It takes the larger supercell's change at −1, whatever is said of its own charge. At a charge of +1 the defect was also relaxed from this hybrid's state at a charge of 0, with a further hole put on another O nearby, which gave the state that counts, whose gain on relaxing is from there. It takes the larger supercell's change at 0, whatever is said of its own charge. Last, this hybrid relaxed the defect straight from each supplied structure. At +2 that gave the state that counts, whose gain on relaxing is from there.", "With r²SCAN, VASP also relaxed the states that are stable or nearly so in a larger supercell, of 144 atoms whose images lie 13.5 Å apart, and corrected them likewise. That changed their energies by +0.06 eV at +2, +0.01 eV at +1, −0.01 eV at 0, −0.06 eV at −1 and −0.01 eV at −2. DD-RSH-CAM wasn't run in that cell, and its energies at those charges are given the same changes. Any other charge takes the change of the nearest one that was repeated without a trapped carrier. Where its own hole is spread and not trapped, that state takes the change of the one without it. But the hybrid's state takes +0.05 eV at +2 instead, which is r²SCAN's change for another of its structures or spins.", "As the Fermi level rises through the gap, the defect's charge seems to go from +2 to +1, then 0, then −1, then −2. (+2/+1) lies 1.97 eV above the valence-band top and 2.17 eV below the conduction-band bottom. (+1/0) isn't settled, and came out 2.31 eV above the valence-band top and 1.83 eV below the conduction-band bottom. (0/−1) isn't settled, and came out 2.60 eV above the valence-band top and 1.54 eV below the conduction-band bottom. (−1/−2) lies 2.95 eV above the valence-band top and 1.19 eV below the conduction-band bottom.", "Counting from the valence-band top, the study from r²SCAN's energies, in HSE06's gap of 2.9 eV, has (+2/+1) at 0.89 eV; (+1/−1) unsettled at 1.32 eV; (−1/−2) at 1.85 eV. That puts (+2/+1) 1.97 eV and (−1/−2) 1.00 eV below HSE06's conduction-band bottom. That study's energy at a charge of −1 isn't plain r²SCAN's, whose self-interaction tends to spread a carrier. The trapped hole's energy is taken from its orbital, as calculated in the same structure without that carrier. Not all of that study's levels are settled.", "At a charge of −2, it has 3 O at 1.58 to 1.65 Å, where Sn had 6 O at 2.06 Å (of which 3 O are now 2.80 to 2.86 Å away), and lies 0.9 Å off the site. At a charge of −1, with one unpaired electron and 91% of the atoms' spin on one O, it has 3 O at 1.59 to 1.67 Å, where Sn had 6 O at 2.06 Å (of which 3 O are now 2.79 to 2.88 Å away), and lies 1.0 Å off the site. At a charge of 0, with two unpaired electrons and 91% of the atoms' spin on two O, it has 3 O at 1.58 to 1.65 Å, where Sn had 6 O at 2.06 Å (of which 3 O are now 2.81 to 2.91 Å away), and lies 1.0 Å off the site. At a charge of +1, with three unpaired electrons and 92% of the atoms' spin on three O, it has 3 O at 1.56 to 1.64 Å, where Sn had 6 O at 2.06 Å (of which 3 O are now 2.86 to 2.89 Å away), and lies 1.1 Å off the site. At a charge of +2, it has 4 O at 1.57 to 1.76 Å, where Sn had 6 O at 2.06 Å (of which 2 O are now 2.56 Å away), and lies 0.8 Å off the site, and one O atom has moved 1.8 Å towards the defect's site, and two O have formed a bond of 1.42 Å.", "The defect's own relaxation in DD-RSH-CAM gained 0.03 eV at +2, 0.65 eV at +1, 0.47 eV at 0, 0.17 eV at −1 and 0.24 eV at −2. With self-interaction taken out, the study in r²SCAN traps a hole 1.85 eV from the valence-band top, at a charge of −1. Methods can differ by half an eV or more on such a carrier, even on one structure.", "The following capture's numbers are only for information, and aren't settled, since its level isn't. At a charge of 0 the defect can capture a hole from the valence-band top, which frees 2.31 eV. The atoms then move, by 2.2 amu^½ Å in mass-weighted distance, and give 1.26 eV to phonons, so the emission peaks at 1.05 eV. Of that relaxation, 0.32 eV is the correction for the cell's size, mostly for the ions' polarisation beyond it. The motion and its forces are only those within the cell. By the forces that set off that motion, the phonons' mean energy is 66 meV, and so the Huang–Rhys factor is 19. That makes the band 0.68 eV wide at half its height in the cold, and 0.73 eV at 300 K. The two states' parabolas cross 0.22 eV up, which is the classical barrier to capture without light. Any error in DD-RSH-CAM's gap passes into these energies.", "In our tests on oxides of Zn, Cd or main-group metals, DD-RSH-CAM's gap was usually wider than the measured one, in nine of them by 0.7 eV on average. So this gap may be too wide, and levels may lie nearer one edge or both than is given.", "The search can miss holes that are trapped on separate anions, and the hybrid was given a further start for them only where its notes say so, on one choice of atoms. So a state with several holes may lie lower than any here, by some tenths of an eV or more, which would move or add levels on the valence band's side.", "At a charge of +2, some of the holes are in a bond between the host's own O atoms. In DD-RSH-CAM the lowest such bond that we found in the perfect crystal, calculated likewise, has its own level (+2/0) 0.72 eV above the valence-band top. The perfect crystal wasn't tried with several such bonds, which may attract each other, so a level at which a second one forms may still be the host's.", "A further hole began with its spin parallel to the others. "]}, "run_times": ["HSE06 single point, with a search for lower states, in our DFT code (72 atoms): 282 s on 8 vCPUs (AMD EPYC).", "HSE06 relaxation, with a search for lower states, in our DFT code, 4 runs (72 atoms): 135 to 1,833 s each on 8 vCPUs (AMD EPYC, Intel Xeon).", "HSE06 band edges of the host in our DFT code (6 atoms): 7 s on 16 vCPUs (AMD EPYC).", "HSE06 relaxation of the host's own cell in our DFT code (6 atoms): 16 s on 8 vCPUs (AMD EPYC).", "HSE06 band edges of the host in our DFT code (6 atoms): 15 s on 8 vCPUs (AMD EPYC).", "HSE06 relaxation, with a search for lower states, in our DFT code, 5 runs (72 atoms): 16 to 27 s each on one H200.", "DD-RSH-CAM single point, with a search for lower states, in our DFT code, 2 runs (72 atoms): 334 to 1,108 s each on 8 vCPUs (AMD EPYC, Intel Xeon).", "DD-RSH-CAM relaxation, with a search for lower states, in our DFT code, 5 runs (72 atoms): 217 to 7,341 s each on 8 vCPUs (AMD EPYC, Intel Xeon).", "DD-RSH-CAM band edges of the host in our DFT code (6 atoms): 11 s on 16 vCPUs (AMD EPYC).", "DD-RSH-CAM relaxation of the host's own cell in our DFT code (6 atoms): 16 s on 8 vCPUs (AMD EPYC).", "DD-RSH-CAM band edges of the host in our DFT code (6 atoms): 15 s on 8 vCPUs (AMD EPYC).", "DD-RSH-CAM relaxation, with a search for lower states, in our DFT code, 5 runs (72 atoms): 22 to 54 s each on one H200.", "HSE06 single point, with a search for lower states, in our DFT code (72 atoms): 14 s on one H200.", "HSE06 single point of a reference in our DFT code, 2 runs (2 atoms): 10 to 22 s each on 8 vCPUs (AMD EPYC).", "r²SCAN single point, with a search for lower states, in our DFT code, 5 runs (72 atoms): 32 to 80 s each on 8 vCPUs (AMD EPYC, Intel Xeon).", "r²SCAN single point of a reference in our DFT code, 2 runs (2 atoms): 3 s each on 8 vCPUs (AMD EPYC).", "G₀W₀ of the host in our DFT code (6 atoms): 6 s on 16 vCPUs (AMD EPYC).", "G₀W₀ of a doped supercell in our DFT code (72 atoms): 475 s on 16 vCPUs (Intel Xeon)."]}